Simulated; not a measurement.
{"material": "amorphous SiO₂/largely crystalline HfO₂ with an oxide layer of Ca", "family": "dipole layers between amorphous silica and largely crystalline hafnia", "design": {"dopant": "Ca", "codopant": null, "share": 50}, "added_cations_1e14_per_cm2": {"Ca": 7.26}, "method": "Learned potentials made this structure. NEP89 quenched the two films, and PET-MAD relaxed them, and then, with every mass set to 25 u, melted the middle of the stack at 5000 K, held it at 3200 K for 4.5 ps, cooled it to 1400 K in 9 ps and then to 100 K, and relaxed it. r²SCAN at 500 eV (PAW, Γ point, dipole correction) then relaxed it for up to 12 steps, towards 0.12 eV/Å. Atoms tagged 0 stayed where the potentials put them, and those tagged 2 moved as one body. The undoped stacks' and crystalline oxides' values were calculated beforehand in the DFT code, with the same PAW files. A threshold shift is the vacuum step of a blank, which is the same stack with a layer of HfO₂, less this stack's.", "check_against_measurements": "This method missed its check: for six elements, differences between mean shifts were 0.32 V off, where 0.25 was allowed and predicting no change gives 0.44. That supports a large change's direction, and not its size. The other quantities are unchecked. No measured shift was compared for Ca.", "limits": "There is no silicon channel, gate metal or fixed charge, and the layer was put at the interface by hand. The potentials have no explicit long-range electrostatics. PET-MAD's energies favour large dipoles more than r²SCAN's do, so it probably exaggerates differences between layers. The slab's free faces can set its gap. The melt's height is fixed by an assumed volume for each oxide, which the added thickness mostly repeats.", "note": "This is one small glass. Its step scatters from glass to glass by 0.6 to 1.2 V, depending on the layer, so only the mean of many is a prediction. A state's shares are as the DFT code divides it among the atoms, and another division would give other shares.", "zero_of_the_shifts": "The blank only adds HfO₂ to HfO₂, which should shift nothing, yet its vacuum step lies 0.26 ± 0.05 V from that of the stack with no layer, for an unknown cause. So the zero of these shifts is unsure by about that much, and those from the blank were mostly more negative than the measured ones.", "threshold_shift_of_all_cells_V": {"mean": -0.842, "standard_error": 0.079, "cells": 128, "mean_from_the_stack_with_no_layer": -0.578}, "r2SCAN": {"vacuum_step_hafnia_less_silica_eV": -0.634, "slab_gap_eV": 4.064, "highest_filled_state_shares": {"O": 0.95, "Si": 0.0, "Hf": 0.03, "Ca": 0.01}, "lowest_empty_state_shares": {"O": 0.4, "Si": 0.0, "Hf": 0.6, "Ca": 0.0}, "threshold_shift_V": -0.866, "largest_force_left_eV_per_angstrom": 0.091, "dopants": {"Ca": {"effective_coordination_number": 4.99, "oxygen_bond_angstrom": 2.35, "share_of_its_oxygens_on_Si": 0.47, "share_of_its_oxygens_on_Hf": 0.7}}, "Si_O_Si_bridges": 42, "oxygens_on_one_Si": 12, "O_O_bonds": 0}, "structure_from_the_learned_potentials": {"cell_angstrom": [10.5, 10.5, 29.0], "elements": "O Si O O O O Si O O O Si O O O Si O O Si O Si O Si O O O Si O Si Si O Si Si O O O O Si O O O O O Si O O O O O Si Si Si Si O O O O O O O O Si O O Si Si Si O O Si O Si O O Hf O Hf Hf Hf Hf O Hf O Hf Hf O O Hf O Hf O Hf O Hf O O Hf O O O Hf O Hf O O O O O O O O O O Hf O O O O O O O O O O O Hf Hf Hf O Hf O O Hf O O O O Hf O Hf O Hf O O O O O Ca Ca Ca O O Ca Ca O Ca Ca Ca O O O", "tags": "0101000010011010010001010111010000100011110111101101010110111110100100111122112212211212121122221111122122211221212221111222122111121211122221211111111111111111", "positions_angstrom": [[2.121, 7.28, 5.386], [6.738, 8.484, 10.05], [10.264, 1.556, 8.121], [8.502, 2.523, 14.139], [2.691, 8.242, 7.875], [8.355, 8.876, 6.94], [4.831, 10.38, 6.27], [0.05, 10.174, 6.16], [1.608, 3.141, 14.979], [6.27, 8.581, 8.508], [0.687, 0.964, 6.897], [2.192, 8.231, 12.593], [3.811, 3.819, 13.514], [10.127, 7.461, 5.757], [1.309, 8.523, 11.238], [0.096, 8.623, 8.173], [5.405, 4.219, 6.536], [5.86, 5.665, 10.272], [1.073, 3.748, 7.726], [0.381, 2.865, 8.88], [3.674, 9.359, 5.691], [8.828, 4.501, 10.573], [3.021, 3.514, 5.863], [8.239, 7.88, 10.165], [0.8, 4.905, 5.402], [7.562, 2.917, 12.919], [8.355, 7.03, 12.775], [1.685, 7.885, 14.165], [0.868, 6.426, 5.97], [3.423, 0.92, 10.094], [1.425, 3.586, 6.15], [3.498, 0.993, 8.492], [4.831, 1.484, 5.795], [4.603, 10.494, 7.862], [6.633, 9.818, 10.941], [6.742, 6.724, 6.778], [9.913, 8.779, 6.71], [4.023, 2.496, 8.094], [1.209, 2.271, 10.153], [3.995, 4.031, 16.149], [5.648, 10.046, 13.315], [8.938, 5.969, 15.323], [6.857, 8.356, 7.022], [5.029, 4.958, 11.463], [10.266, 8.359, 11.629], [9.632, 3.737, 9.424], [7.359, 5.053, 10.173], [1.055, 6.288, 7.588], [5.059, 4.776, 13.107], [9.042, 7.213, 14.303], [1.317, 7.613, 8.478], [9.146, 7.269, 11.346], [0.813, 2.128, 5.747], [1.398, 10.018, 10.638], [2.126, 0.716, 7.64], [2.337, 6.703, 15.004], [2.003, 1.218, 12.462], [6.137, 9.443, 6.026], [8.645, 3.495, 11.818], [1.596, 7.438, 10.06], [2.0, 1.026, 10.889], [3.844, 1.739, 15.273], [6.668, 1.768, 12.173], [5.452, 5.758, 7.149], [6.861, 0.15, 12.391], [3.242, 7.932, 6.358], [4.287, 6.706, 6.542], [5.865, 7.263, 10.761], [4.372, 2.923, 6.551], [5.309, 5.519, 8.756], [3.232, 3.228, 14.938], [9.717, 5.816, 10.943], [4.055, 9.861, 19.954], [9.504, 0.693, 19.433], [2.533, 3.411, 21.593], [4.284, 4.826, 22.079], [6.124, 9.265, 18.964], [2.568, 0.585, 19.13], [4.283, 10.073, 22.092], [6.038, 5.938, 21.799], [0.618, 2.38, 16.628], [9.532, 3.408, 21.597], [0.783, 4.823, 22.079], [2.821, 7.84, 19.413], [6.897, 9.043, 17.157], [2.533, 0.686, 21.796], [9.57, 6.851, 19.825], [4.282, 8.699, 23.564], [8.138, 7.433, 17.009], [7.779, 3.45, 23.552], [0.758, 9.728, 16.641], [4.331, 4.932, 19.974], [9.534, 2.157, 23.181], [2.533, 8.66, 21.609], [4.28, 3.454, 23.55], [0.784, 10.071, 22.092], [1.891, 0.907, 17.251], [7.657, 10.261, 19.976], [0.844, 7.554, 19.733], [9.539, 3.801, 18.964], [2.742, 6.172, 18.252], [7.785, 4.823, 22.082], [0.783, 6.258, 23.61], [7.888, 5.033, 19.972], [4.284, 1.014, 23.609], [6.03, 3.413, 21.595], [6.031, 8.661, 21.609], [3.41, 2.416, 18.966], [7.856, 7.676, 19.108], [0.784, 1.013, 23.611], [0.786, 3.452, 23.55], [9.465, 5.83, 18.109], [2.534, 7.404, 23.188], [5.008, 7.489, 19.032], [7.789, 6.257, 23.613], [9.533, 0.68, 21.801], [6.036, 0.686, 21.799], [8.313, 2.301, 19.405], [0.369, 2.227, 18.958], [8.309, 10.415, 13.028], [0.853, 10.398, 20.016], [9.535, 5.936, 21.795], [9.532, 8.657, 21.608], [4.283, 6.259, 23.608], [6.084, 5.576, 19.049], [7.782, 10.071, 22.094], [6.034, 2.161, 23.18], [0.636, 4.825, 19.994], [5.012, 2.249, 17.01], [8.01, 8.272, 14.978], [6.599, 2.023, 16.015], [2.534, 2.162, 23.178], [5.927, 3.723, 18.186], [2.532, 5.938, 21.794], [10.154, 8.064, 16.813], [2.345, 9.14, 18.029], [2.49, 4.274, 19.168], [7.784, 1.012, 23.614], [9.535, 7.404, 23.188], [0.784, 8.699, 23.564], [6.035, 7.406, 23.19], [5.391, 0.612, 18.178], [7.779, 8.698, 23.566], [9.586, 0.038, 17.627], [0.081, 7.604, 14.064], [9.381, 3.316, 16.995], [4.21, 6.239, 16.21], [6.254, 7.897, 13.337], [6.189, 2.042, 19.813], [5.089, 6.146, 13.951], [10.483, 0.731, 15.398], [7.61, 4.045, 15.832], [0.715, 5.971, 16.582], [1.468, 4.029, 17.485], [3.495, 0.161, 13.795], [10.242, 1.318, 13.301], [7.998, 0.296, 15.631], [6.522, 4.072, 13.441], [1.94, 9.294, 14.945], [6.572, 6.073, 17.105]]}, "structure_after_r2SCAN": {"cell_angstrom": [10.5, 10.5, 29.0], "elements": "O Si O O O O Si O O O Si O O O Si O O Si O Si O Si O O O Si O Si Si O Si Si O O O O Si O O O O O Si O O O O O Si Si Si Si O O O O O O O O Si O O Si Si Si O O Si O Si O O Hf O Hf Hf Hf Hf O Hf O Hf Hf O O Hf O Hf O Hf O Hf O O Hf O O O Hf O Hf O O O O O O O O O O Hf O O O O O O O O O O O Hf Hf Hf O Hf O O Hf O O O O Hf O Hf O Hf O O O O O Ca Ca Ca O O Ca Ca O Ca Ca Ca O O O", "tags": "0101000010011010010001010111010000100011110111101101010110111110100100111122112212211212121122221111122122211221212221111222122111121211122221211111111111111111", "positions_angstrom": [[2.121, 7.28, 5.386], [6.722, 8.442, 10.039], [10.264, 1.556, 8.121], [8.339, 2.5, 14.103], [2.691, 8.242, 7.875], [8.355, 8.876, 6.94], [4.831, 10.38, 6.27], [0.05, 10.174, 6.16], [1.409, 3.134, 14.835], [6.27, 8.581, 8.508], [0.687, 0.964, 6.897], [2.091, 8.282, 12.564], [3.658, 3.781, 13.38], [10.127, 7.461, 5.757], [1.231, 8.544, 11.194], [0.096, 8.623, 8.173], [5.405, 4.219, 6.536], [5.828, 5.647, 10.272], [1.073, 3.748, 7.726], [0.381, 2.865, 8.88], [3.674, 9.359, 5.691], [8.796, 4.466, 10.566], [3.021, 3.514, 5.863], [8.206, 7.802, 10.075], [0.8, 4.905, 5.402], [7.443, 2.888, 12.851], [8.24, 7.004, 12.68], [1.527, 7.895, 14.109], [0.868, 6.426, 5.97], [3.397, 0.899, 10.09], [1.425, 3.586, 6.15], [3.498, 0.993, 8.492], [4.831, 1.484, 5.795], [4.603, 10.494, 7.862], [6.62, 9.775, 10.914], [6.742, 6.724, 6.778], [9.913, 8.779, 6.71], [4.023, 2.496, 8.094], [1.214, 2.285, 10.14], [3.8, 4.034, 15.99], [5.522, 10.027, 13.23], [8.775, 5.932, 15.224], [6.857, 8.356, 7.022], [4.916, 4.938, 11.387], [10.184, 8.356, 11.542], [9.609, 3.718, 9.407], [7.324, 5.03, 10.195], [1.055, 6.288, 7.588], [4.918, 4.744, 13.026], [8.902, 7.176, 14.218], [1.317, 7.613, 8.478], [9.092, 7.228, 11.291], [0.813, 2.128, 5.747], [1.33, 10.026, 10.563], [2.126, 0.716, 7.64], [2.217, 6.737, 14.941], [1.922, 1.169, 12.438], [6.137, 9.443, 6.026], [8.583, 3.435, 11.782], [1.584, 7.436, 10.056], [1.96, 1.012, 10.866], [3.628, 1.727, 15.165], [6.569, 1.739, 12.084], [5.452, 5.758, 7.149], [6.765, 0.132, 12.353], [3.242, 7.932, 6.358], [4.287, 6.706, 6.542], [5.833, 7.241, 10.759], [4.372, 2.923, 6.551], [5.309, 5.519, 8.756], [3.032, 3.215, 14.796], [9.697, 5.774, 10.936], [3.835, 9.838, 19.841], [9.254, 0.757, 19.324], [2.285, 3.426, 21.465], [4.035, 4.841, 21.951], [5.914, 9.268, 18.815], [2.36, 0.585, 19.037], [4.035, 10.088, 21.964], [5.789, 5.953, 21.67], [0.409, 2.419, 16.524], [9.284, 3.423, 21.469], [0.535, 4.838, 21.951], [2.613, 7.848, 19.301], [6.649, 9.031, 17.001], [2.285, 0.701, 21.668], [9.358, 6.902, 19.723], [4.034, 8.714, 23.436], [7.943, 7.431, 16.904], [7.531, 3.465, 23.423], [0.537, 9.754, 16.58], [4.077, 4.957, 19.857], [9.286, 2.172, 23.053], [2.284, 8.674, 21.481], [4.032, 3.469, 23.422], [0.536, 10.086, 21.964], [1.659, 0.948, 17.179], [7.401, 10.322, 19.846], [0.627, 7.592, 19.622], [9.275, 3.856, 18.837], [2.505, 6.19, 18.144], [7.537, 4.838, 21.954], [0.535, 6.272, 23.482], [7.642, 5.082, 19.841], [4.036, 1.03, 23.481], [5.782, 3.428, 21.467], [5.783, 8.676, 21.481], [3.179, 2.422, 18.881], [7.691, 7.783, 18.976], [0.536, 1.028, 23.482], [0.538, 3.467, 23.421], [9.254, 5.893, 17.994], [2.285, 7.419, 23.06], [4.806, 7.485, 18.867], [7.541, 6.272, 23.484], [9.285, 0.695, 21.673], [5.787, 0.701, 21.67], [8.048, 2.357, 19.254], [0.101, 2.296, 18.83], [8.196, 10.418, 13.028], [0.608, 10.453, 19.888], [9.286, 5.951, 21.666], [9.283, 8.672, 21.479], [4.035, 6.274, 23.48], [5.836, 5.559, 18.934], [7.534, 10.086, 21.966], [5.786, 2.176, 23.051], [0.386, 4.858, 19.865], [4.78, 2.244, 16.891], [7.848, 8.229, 14.865], [6.382, 2.022, 15.932], [2.286, 2.177, 23.05], [5.654, 3.73, 18.071], [2.284, 5.953, 21.666], [9.958, 8.076, 16.652], [2.131, 9.159, 17.928], [2.252, 4.28, 19.066], [7.536, 1.027, 23.486], [9.287, 7.419, 23.06], [0.535, 8.714, 23.436], [5.787, 7.422, 23.062], [5.131, 0.605, 18.052], [7.53, 8.713, 23.437], [9.342, 0.031, 17.548], [-0.05, 7.524, 13.95], [9.182, 3.381, 16.872], [4.061, 6.231, 16.138], [6.126, 7.866, 13.264], [5.945, 2.031, 19.694], [4.955, 6.108, 13.874], [10.28, 0.754, 15.337], [7.394, 4.047, 15.728], [0.546, 5.986, 16.494], [1.323, 4.037, 17.344], [3.365, 0.076, 13.771], [10.129, 1.34, 13.255], [7.813, 0.312, 15.539], [6.386, 4.04, 13.343], [1.707, 9.312, 14.883], [6.396, 6.059, 17.006]]}, "run_times": ["melt and quench of 2 cells with the learned potential PET-MAD, 64 runs (160 atoms): 2,224 to 5,007 s each on 4 vCPUs (AMD EPYC, Intel Xeon).", "r²SCAN relaxation, 128 runs (160 atoms): 94 to 841 s each on 16 vCPUs (AMD EPYC, Intel Xeon).", "HSE06 single point, 4 runs (160 atoms): 440 to 697 s each on 16 vCPUs (AMD EPYC, Intel Xeon)."]}